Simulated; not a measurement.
{"formula": "PbNiF6", "space_group": "R-3", "property": "lattice thermal conductivity", "of": {"temperature_K": 600}, "method": {"name": "the phonons' Boltzmann equation with three-phonon, four-phonon and isotope scattering but none by spins, and wave-like tunnelling between branches, on forces from r²SCAN+U", "program": "The DFT code, phono3py 4.13 and FourPhonon 1.3, with our own scripts for the force constants", "known_error": "In our tests near 300 K, some in PBEsol, crystals that were too anharmonic for this method or had imaginary modes came out at 0.3 to 4 times the measured value."}, "notes": ["Wavevectors q are in the reciprocal axes of the conventional cell.", "The vibrations are calculated without spin–orbit coupling, which can shift them with such heavy atoms.", "The remaining notes are on the crystal's structure and ground state.", "In our tests on five chlorides and bromides, the gap in r²SCAN with a U was up to 1.5 eV too narrow. We have tested no fluoride, whose gap may be several eV too narrow.", "r²SCAN+U can choose the wrong magnetic order, or give one to a crystal that really has none."], "caution": "Some of these results are doubtful; see the notes after them.", "values": {"conductivity_W_per_m_K": null}, "structure": {"cell": {"a": 5.115, "c": 14.218}, "sites": [["Pb", "3a", 0, 0, 0], ["Ni", "3b", 0, 0, 0.5], ["F", "18f", 0.0096, 0.3573, 0.2485]], "relaxed_in": "r²SCAN+U (U = 2.4 eV on Ni)", "starting_structure": "a measured one from the Crystallography Open Database"}, "ground_state": {"method": "r²SCAN+U", "program": "dft", "energy_above_hull_meV_per_atom": 0, "magnetic_order": "antiferromagnetic"}, "notes_on_the_results": {"notes": ["The conductivity isn't settled, since in displacements as large as thermal motion's at 600 K the cubic forces are 30.0% of the harmonic ones, and we trust force constants of the lattice at rest only up to 30%. Its phonons' widths are on average 7.7% of their frequencies. The fitted force constants give no imaginary phonon.", "The solution itself came to 2.58 W/(m K), as a mean over directions. That and the figures below may be far off, and count as no values. In our tests, crystals that were too anharmonic mostly came out at 0.4 to 0.9 times their measured conductivities, but CuI at 4 times. The force constants were fitted to the forces in 84 randomly displaced supercells, with Born charges found by perturbation theory with PBEsol+U, on the crystal as relaxed in that, with a U of 6.2 eV on Ni.", "By direction, the solution came to 2.28 W/(m K) in the plane of a and b, and 3.18 along c.", "The forces are those of the antiferromagnetic state that was calculated, at 0 K. Its spins then have less symmetry than the crystal, so the fit averages the force constants over their domains, and misses the harmonic forces by 0.4%. Heat that the spins carry is left out, and so is their scattering of phonons. That scattering would lower the lattice's part, above all where the spins are disordered. In our test at 300 K, MnF₂, MnO and MnTe, and NiO and Fe₂O₃ with a U, came out at 0.7 to 1.4 times their measured conductivities, but Cr₂O₃ at 3.4 times.", "The heat capacity is 2.96 MJ/(m³ K). In displacements as large as classical thermal motion's, the cubic forces are 30% of the harmonic ones. The strongest bonds set that figure, which says little of a loosely held atom. Over all the modes, most of which carry little heat, the phonons' widths are on average 7.7% of their frequencies. Four-phonon collisions make 20% of the scattering of those that carry the heat.", "Half of the heat is carried by phonons below 46 cm⁻¹, and nine tenths below 91, in a spectrum that reaches 564 and whose widest gap runs from 355 to 419. Half is carried by free paths of over 11 nm, in modes that hold 1.4% of the heat capacity. Half is carried by phonons that are faster than 2.6 km/s, and half by those that live longer than 4.4 ps. These medians follow whichever modes still carry the heat, so more scattering can raise them.", "By frequency, in steps of 20 cm⁻¹ from zero, the shares of the heat are 14, 29, 25, 18, 5, 1, 1, 2 and 1%, with 5% above 180. By branch, counted from the lowest at each wavevector, the first 6 carry 33, 36, 21, 0, 1 and 1%, and the other 18 together 8%.", "These are the 8 modes with the largest shares of the heat on this mesh of 1,089 wavevectors, each with its number of equivalent wavevectors, its frequency, speed and lifetime, and their joint share: branch 2 at q = (1/11, 0, 0), ×6, 16 cm⁻¹, 3.5 km/s, 34 ps, 6.7%; branch 1 at q = (1/11, 0, 0), ×6, 14 cm⁻¹, 3.2 km/s, 24 ps, 3.8%; branch 3 at q = (1/11, 0, 0), ×6, 23 cm⁻¹, 4.1 km/s, 11 ps, 3.0%; branch 2 at q = (0, 1/11, 1/3), ×6, 20 cm⁻¹, 2.6 km/s, 25 ps, 2.8%; branch 2 at q = (2/11, 0, 0), ×6, 31 cm⁻¹, 3.4 km/s, 11 ps, 1.5%; branch 3 at q = (0, 0, 1/3), ×2, 29 cm⁻¹, 3.7 km/s, 15 ps, 1.5%; branch 1 at q = (0, 1/11, 1/3), ×6, 18 cm⁻¹, 2.0 km/s, 19 ps, 1.3%; branch 3 at q = (1/11, 0, 1/3), ×6, 38 cm⁻¹, 3.6 km/s, 6.1 ps, 1.2%. The modes nearest Γ also stand for the longer waves that the mesh misses, so their shares, and those of the lowest frequencies, depend on the mesh. The four-phonon rates are sampled at random, so the lifetime and share of a mode that is scattered mostly that way can be far off.", "It would be 22% higher without four-phonon scattering, the same with one isotope of each element, and the same by relaxation times, which treat every collision as resisting the flow. Tunnelling between modes gives 15% of it, or 0.39 W/(m K), which is left out of the shares of the heat above. Our own correction for the longest sound waves, which phono3py's mesh samples poorly, gives 9% of the conductivity. In grains of 100 nm, whose walls scatter every phonon, it is 2.18 W/(m K), or 84% as much. That includes 0.39 W/(m K) of tunnelling, which was calculated again with the walls' scattering added to the modes' widths. Of the heat in those grains, tunnelling aside, half is carried below 51 cm⁻¹ and nine tenths below 126, and the lowest three branches carry 89%. With tunnelling, the conductivity within such a grain is 1.95 W/(m K) along a, 1.95 along b and 2.65 along c. Tunnelling isn't calculated again for the mean values without four-phonon scattering and with one isotope of each element, but is held at 0.39 W/(m K).", "By the fitted force constants, the lowest optical mode at Γ is 130 cm⁻¹, with 89% of its kinetic energy on F and 10% on Pb; and the lowest mode of the waves that double the cell, at q = (0, 1/2, 1), is 51 cm⁻¹, with 64% of its kinetic energy on Pb, 20% on F and 16% on Ni. A mode can be low because its atoms are heavy, so these shares needn't show which atom is held most loosely.", "At 600 K its phonons are strongly damped. Heat then also shifts their frequencies, which is left out, and can change the value by a third or more.", "A separate calculation of its harmonic spectrum, by frozen waves, found no imaginary mode at its own wavevectors."]}, "run_times": {"this_property": ["Drawing of randomly displaced supercells: 2 s on 4 vCPUs (AMD EPYC).", "r²SCAN+U single point, 88 runs (spin-polarised): from 13 s (48 atoms, 6 k-points) to 52 s (80 atoms, 2×2×2 k-mesh) on 16 vCPUs (AMD EPYC), summing to 39 min.", "PBEsol+U single point (16 atoms, 48 k-points, spin-polarised): 21 s on 4 vCPUs (AMD EPYC).", "PBEsol+U single point (16 atoms, 168 k-points, spin-polarised): 14 s on 16 vCPUs (AMD EPYC).", "PBEsol+U relaxation (16 atoms, 48 k-points, spin-polarised, 7 steps): 10 s on 16 vCPUs (AMD EPYC).", "PBEsol+U single point with band energies, 2 runs (16 atoms, 168 k-points, spin-polarised): 16 s (bands at 29 k-points) and 19 s (bands at 154 k-points) on 16 vCPUs (AMD EPYC).", "PBEsol+U DFPT permittivity and Born charges with their ground state (16 atoms, 72 k-points, further k-points of its own for the field's response, spin-polarised): 58 s on 16 vCPUs (AMD EPYC).", "phono3py and FourPhonon, phonon Boltzmann transport with three-phonon scattering and randomly sampled four-phonon processes, after a fit of force constants to given forces (8 atoms, 1,089 three-phonon q-points): 3.4 min on 16 vCPUs (Intel Xeon).", "Together these used 12 vCPU-hours."]}}